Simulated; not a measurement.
{"formula": "Ag6InAl", "space_group": "P4/mmm", "property": "orbital make-up of the electronic states", "method": {"name": "r²SCAN, with Löwdin's projections of the states", "program": "our DFT code", "known_error": "In our tests on 61 crystals, our DFT code and VASP agreed within 0.05 eV on a centre and 1 point on a share nine times in ten, but another choice of orbitals often changes a share by 10 to 60% of itself, and typically moves a centre by 0.1 eV, or by 0.3 for an early metal's d and 0.7 for a metal's p."}, "notes": ["Our DFT code projects the states on free atoms' orbitals, made orthogonal by Löwdin's method, and our own script averages over energy, so counts and shares are approximate.", "A shell's centre is the mean energy of the middle 80% of its filled states, over all its element's atoms, and its marks are the means around their 10% and 90% points. Its count includes its share of the bonds, so a formally empty shell has one too.", "Energies are from the Fermi level, and states are counted down to −12 eV, or −17 for In 5s, In 5p and Al 3p. A shell may have gaps between its marks, so its centre is a mean and needn't be a level. Weight in a distant band can pull a mark far out, and the centre too.", "Densities of states are of both spins, and are converged to about 5%, except beside narrow peaks and in dips. Those at the Fermi level are averaged over about 0.1 eV, so beside a steep edge they take in its tail.", "The rest of the states lies in shells that aren't named, such as most elements' outer s, or in no orbital, as between the atoms. Most metals' empty p shells aren't projected on, so their neighbours' counts and shares take in part of that weight.", "These states are calculated without spin–orbit coupling, which would split In 5p."], "structure": {"cell": {"a": 4.173, "c": 8.035}, "sites": [["Ag", "1a", 0, 0, 0], ["Ag", "1b", 0, 0, 0.5], ["Ag", "4i", 0, 0.5, 0.2606], ["In", "1c", 0.5, 0.5, 0], ["Al", "1d", 0.5, 0.5, 0.5]], "relaxed_in": "r²SCAN", "starting_structure": "a calculated one from the Alexandria database"}, "values": {"filled_shells": {"Ag 4d": {"electrons_per_atom": 9.8, "centre_eV": -5.2, "lower_mark_eV": -6.4, "upper_mark_eV": -3.9}, "In 5s": {"electrons_per_atom": 1.4, "centre_eV": -6.02, "lower_mark_eV": -8.5, "upper_mark_eV": -1.5}, "In 5p": {"electrons_per_atom": 2.6, "centre_eV": -3.39, "lower_mark_eV": -6.7, "upper_mark_eV": -0.5}, "Al 3p": {"electrons_per_atom": 2.6, "centre_eV": -3.48, "lower_mark_eV": -6.7, "upper_mark_eV": -0.5}}, "states_at_the_fermi_level_per_eV_per_atom": 0.28, "mean_states_per_eV_per_atom_in_ranges_from_the_fermi_level": {"−1.5 to 0 eV": 0.3, "−0.3 to 0 eV": 0.28, "0 to 0.3 eV": 0.3, "0 to 1.5 eV": 0.27}, "shares_at_the_fermi_level_percent": {"Al 3p": 25, "In 5p": 24, "Ag 4d": 13, "In 5s": 4, "the rest": 34}, "states_at_the_fermi_level_per_eV_per_atom_of_its_element": {"Ag 4d": 0.047, "In 5s": 0.089, "In 5p": 0.54, "Al 3p": 0.55}}, "ground_state": {"method": "r²SCAN", "program": "our DFT code", "energy_above_hull_meV_per_atom": 33, "magnetic_order": "none"}, "notes_on_the_results": {"notes": ["Within 1.5 eV of the Fermi level the density of states, per eV and atom and averaged over about 0.1 eV, is highest (0.33) at −0.85 eV. Within 1.5 eV of the Fermi level it is lowest (0.23) at +0.65 eV."]}, "run_times": {"this_property": ["Our DFT code, r²SCAN single point with density of states (8 atoms, 405 k-points, 2,048-point k-mesh for the density of states): 8 s on 16 vCPUs (AMD EPYC)."]}}